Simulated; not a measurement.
{"formula": "Ba2La3Si7", "space_group": "P-62m", "property": "plasma frequency and Fermi velocity", "method": {"name": "r²SCAN", "program": "The DFT code and BoltzTraP2 26.3.1", "known_error": "In our tests on 28 metals, its plasma frequencies missed the measured ones by 13% in the median and were mostly too high, most of all in the magnets Fe and FeSn, at 1.7 and 2.6 times the measured."}, "notes": ["BoltzTraP2 interpolated the bands from 384 irreducible k-points. The sums over the Fermi surface are at 300 K, without spin–orbit coupling. The plasma frequency is Drude's, unscreened. All electrons are taken to have one mean free path λ, which isn't calculated. Correlations that make electrons heavier are left out."], "structure": {"cell": {"a": 9.318, "c": 4.158}, "sites": [["Ba", "2c", "1/3", "2/3", 0], ["La", "3g", 0.253, 0, 0.5], ["Si", "1a", 0, 0, 0], ["Si", "3f", 0.7383, 0, 0], ["Si", "3g", 0.5978, 0, 0.5]], "relaxed_in": "r²SCAN", "starting_structure": "a calculated one, made by putting other elements into a structure from the Materials Project or the Crystallography Open Database and relaxing it with the learned potential PET-OMat"}, "values": {"plasma_frequency_eV": 2.01, "rms_fermi_velocity_1e5_m_per_s": 2.64, "resistivity_times_mean_free_path_1e-16_ohm_m2": 40.7, "lowest_plasma_frequency_eV": 0.97, "highest_plasma_frequency_eV": 3.2, "resistivity_times_mean_free_path_along_best_axis_1e-16_ohm_m2": 17.6, "resistivity_times_mean_free_path_along_worst_axis_1e-16_ohm_m2": 117}, "ground_state": {"method": "r²SCAN", "program": "dft", "energy_above_hull_meV_per_atom": 14, "magnetic_order": "none"}, "notes_on_the_results": {"notes": ["The plasma frequency is 0.97 eV in the ab plane and 3.20 along c, with a root mean square of 2.01. On their own k-mesh, these sums have 0.58 states per eV and atom at the Fermi level.", "The resistivity times λ is 117 × 10⁻¹⁶ Ω m² in the ab plane and 17.6 along c, with a harmonic mean of 40.7."]}, "run_times": {"this_property": ["r²SCAN single point with band energies (12 atoms, 250 k-points, bands at 30 k-points): 40 s on 4 vCPUs (AMD EPYC).", "r²SCAN single point with band energies, 6 runs (12 atoms, 250 k-points): from 18 s (bands at 72 k-points) to 40 s (bands at 320 k-points) on 16 vCPUs (AMD EPYC), summing to 3.1 min.", "BoltzTraP2, band interpolation and Boltzmann transport, 4 runs (12 atoms): from 2 s (4 bands, 30 irreducible k-points) to 4 s (6 bands, 384 irreducible k-points) on 4 vCPUs (Intel Xeon), summing to 10 s.", "Together these used 53 vCPU-minutes."]}}